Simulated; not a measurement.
{"formula": "Hf2AuC", "space_group": "Cmcm", "property": "relaxed structure and formation energy", "method": {"name": "r²SCAN", "program": "our DFT code", "known_error": "On alloys and other crystals with few anions or none in our tests, it missed measured formation enthalpies by 0.05 eV per atom and volumes by 1.5% on average. Its competing phases and elements may have used any of our builds. Put on one zero, their energies agreed within 0.13 meV per atom in nine of ten, but about one magnetic run in fifty ended in another state."}, "notes": ["A learned potential took the relaxation's first steps, and DFT finished it. No distortion of lower symmetry was looked for, except any that an order of spins or orbitals brings, so the crystal may be unstable against one.", "The values with spin–orbit coupling rest on a further run, with no atom moved. All the others leave it out. In our tests on six compounds, our DFT code and VASP differed by 0.01 eV per atom on average in the coupling's effect on the formation energy.", "The hull is built from a list of measured and predicted phases of these elements, in the same method. Most of those were relaxed by a learned potential and then loosely by DFT, which in a few left the potential's cell as it was.", "In our tests the cohesive energies of 22 transition metals missed by 0.4 eV per atom on average, and a compound carries its elements' errors in proportion.", "The states at the Fermi level are averaged over about 0.1 eV.", "A label such as Hf1 counts that element's sites, in the structure's order.", "The formation energy is relative to hcp Hf, fcc Au and graphite.", "Our list of phases has no other structure of this formula, so none was compared."], "values": {"formation_energy_eV_per_atom": -0.84, "energy_above_hull_meV_per_atom": 5, "cohesive_energy_eV_per_atom": 6.78, "band_gap_eV": 0.0, "states_at_fermi_level_per_eV_per_atom": 0.5, "unenhanced_sommerfeld_coefficient_mJ_per_K2_per_mol_of_atoms": 1.17, "density_g_per_cm3": 14.65, "volume_Å3_per_atom": 16.04, "magnetic_order": "none", "formation_energy_with_spin_orbit_eV_per_atom": -0.857, "band_gap_with_spin_orbit_eV": 0.0, "states_at_fermi_level_with_spin_orbit_per_eV_per_atom": 0.49, "dimensions_of_bonding": 3, "is_polar": false, "nearest_neighbours_Å": {"Hf–C": 2.26, "Au–Au": 2.78}, "neighbours": {"Hf1": "2 C at 2.27 Å (91° apart), 6 Au (4 at 3.00 and 2 at 3.04 Å) and 7 Hf (1 at 3.18, 2 at 3.23 and 4 at 3.36 Å)", "Hf2": "4 C (2 at 2.26 and 2 at 2.32 Å), 1 Au at 2.84 Å and 11 Hf at 3.13 to 3.36 Å", "Au": "4 Au (2 at 2.78 and 2 at 3.23 Å) and 7 Hf (1 at 2.84, 4 at 3.00 and 2 at 3.04 Å)", "C": "6 Hf (2 at 2.26, 2 at 2.27 and 2 at 2.32 Å) [CHf₆ octahedron, angles 86 to 94°]"}, "lowest_mixture_of_other_formulas": [{"formula": "Hf7AuC5", "space_group": "Cmcm", "share_of_atoms": 0.65, "formation_energy_eV_per_atom": -0.975, "structure_is_by_analogy": true}, {"formula": "Hf3Au4", "space_group": "I4/mmm", "share_of_atoms": 0.35, "formation_energy_eV_per_atom": -0.602, "structure_is_from": "OQMD"}], "energy_above_that_mixture_meV_per_atom": 5}, "structure": {"cell": {"a": 3.23, "b": 17.178, "c": 4.624}, "sites": [["Hf", "4c", 0, 0.1046, 0.25], ["Hf", "4c", 0, 0.2895, 0.25], ["Au", "4c", 0, 0.4549, 0.25], ["C", "4c", 0, 0.6971, 0.25]], "relaxed_in": "r²SCAN", "before_relaxation": {"source": "a calculated one from the Open Quantum Materials Database", "space_group": "Cmcm", "cell": {"a": 3.238, "b": 17.296, "c": 4.638}, "sites": [["Hf", "4c", 0, 0.1056, 0.25], ["Hf", "4c", 0, 0.2893, 0.25], ["Au", "4c", 0, 0.4544, 0.25], ["C", "4c", 0, 0.6973, 0.25]]}}, "notes_on_the_results": {"notes": ["Through its 2 C, Hf1 shares an edge with 1 Hf, and corners with 8 Hf (Hf–C–Hf 91 to 180°). Through its 4 C, Hf2 shares edges with 5 Hf, and corners with 10 Hf (Hf–C–Hf 91 to 180°). That count leaves out Au.", "The relaxed crystal is itself among the listed phases, one from OQMD.", "No lower state came from starting with parallel or opposed spins."]}, "run_times": {"relaxation_and_ground_state": ["The learned potential PET-MAD, first guess at the structure, which DFT may not use (8 atoms): 15 s on 4 vCPUs (AMD EPYC).", "Our DFT code, r²SCAN single point, 9 runs (8 atoms): from 13 s (336 k-points, light settings) to 32 s (336 k-points, spin-polarised, light settings) on 4 vCPUs (AMD EPYC), summing to 3.4 min.", "Our DFT code, r²SCAN single point, 2 runs (16 atoms, 168 k-points, spin-polarised, light settings): 21 to 22 s each on 16 vCPUs (AMD EPYC).", "Our DFT code, r²SCAN relaxation (8 atoms, 336 k-points, 5 steps): 9 s on 16 vCPUs (AMD EPYC).", "Our DFT code, r²SCAN single point with band energies (8 atoms, 384 k-points, bands at 292 k-points): 11 s on 16 vCPUs (AMD EPYC).", "Our DFT code, r²SCAN single point with density of states (8 atoms, 189 k-points, 1,512-point k-mesh for the density of states): 10 s on 16 vCPUs (AMD EPYC).", "Our DFT code, r²SCAN+SOC single point with density of states (8 atoms, 189 k-points, 1,512-point k-mesh for the density of states): 35 s on 16 vCPUs (AMD EPYC).", "Together these used 44 vCPU-minutes."]}}